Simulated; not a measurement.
{"material": "PbI₂ on BiBrTe", "family": "stacked monolayers of unlike semiconductors", "design": {"first": "BiBrTe", "second": "PbI2"}, "what": "The band offsets of one monolayer on another. The barrier for an electron is the second sheet's conduction edge less the first's, and for a hole the first's valence edge less the second's. Where a sheet's two faces are of different elements, the one named last faces the other sheet. A polar sheet's free structure may be given either way up. No sheet's stability was tested. Structures are Cartesian, in Å.", "method": "The programs are VASP 6.6.1 (our patched build r9) and our DFT code, both without spin polarisation. Each free sheet is relaxed in r²SCAN+rVV10 in VASP, within its structure type, after a rough relaxation in PBEsol. Its band edges against the vacuum are from HSE06 in VASP, plus a shift by spin–orbit coupling. Its r²SCAN edges, which are given for comparison, are also VASP's, without the coupling. For BiBrTe, the spin–orbit shift is the difference between HSE06's bands with and without the coupling, in our DFT code. That sheet's bands are then interpolated onto a finer k-mesh, with the help of r²SCAN's bands with the coupling, also from our DFT code. The rise in the vacuum level across BiBrTe is from HSE06 in VASP, plus what the coupling adds to it in our DFT code's HSE06. For PbI₂, the spin–orbit shift is the difference between HSE06's bands with and without the coupling, in our DFT code. That sheet's bands are then interpolated onto a finer k-mesh, with the help of r²SCAN's bands with the coupling, also from our DFT code. A slightly strained common cell gives the spacing, the binding and the dipole that joining makes, which is added to the offsets. The stack is relaxed in r²SCAN+rVV10 in VASP, with no dipole correction, and then in our DFT code, with a dipole correction, to forces of 0.03 eV/Å. Its binding and dipole are from single points in r²SCAN+rVV10 in our DFT code, with a dipole correction and without spin–orbit coupling. The common cell stands for a twisted or incommensurate stack, on which the spacing and binding depend. The sheets' mixing of states and screening of each other are left out, as are excitons, and an alloy is one ordered cell. The check against measurements used only VASP, with spin–orbit shifts from r²SCAN, so the steps in our DFT code are untested against measurement.", "check_against_measurements": {"summary": "No barrier for electrons was scored against a measurement in this family. Five between dichalcogenides of Mo, W or Pt were missed by 0.07 eV on average (Baranowski 2017, Li 2021, Catanzaro 2023, Zhao 2024, Zhang 2025). The one that was found for another sheet, from MoS₂ into BN, is converted from two measurements for holes that disagree (Xing 2020, Huberich 2026), and the calculation is 1.3 eV under their mean. The barrier for holes failed its check, mostly through doubtful measurements that it missed by up to 2.8 eV, as from WSe₂ into SnS₂ (Zribi 2019). It was 0.4 to 0.5 eV too small into BN from three dichalcogenides (Ulstrup 2019, Sushko 2020, Magorrian 2022), and 0.4 too large from MoSe₂ into PbI₂ (Xiao 2020). From WS₂ into GaS it is 0.97 eV, against 0.58 for stoichiometric GaS and 0.92 for a sulphur-poor film (Lu 2021). The least change below is a guess from those misses. No binding energy was checked.", "properties": {"barrier for electrons": {"bar": "unchecked", "least_change_taken_as_resolved": "0.6 eV"}}, "failed": {"barrier for holes": "an error in a change of 1.12 eV, against a bar of 0.35 and 1.07 for predicting no change, mostly through three doubtful measurements among nine"}}, "caution": "Some of these results are doubtful; see the notes after them.", "first": {"name": "BiBrTe", "formula": "BiTeBr", "structure_type": "octahedra, like CdI₂", "edges_against_the_facing_vacuum_eV": {"r2SCAN": {"valence": -5.971, "conduction": -3.974}, "HSE06": {"valence": -6.179, "conduction": -3.907}, "HSE06_with_spin_orbit_shift": {"valence": -5.849, "conduction": -4.624}}, "edges_in_this_cell's_zone": ["0.24 Å⁻¹ from Γ", "Γ"], "gap_eV": 1.226, "least_direct_gap_eV": 1.325, "vacuum_rise_from_far_to_facing_side_eV": -1.069, "before_relaxing": {"symbols": ["Br", "Bi", "Te"], "cell": [[4.0326, 0.0, 0.0], [-2.0163, 3.492334, 0.0], [0.0, 0.0, 17.483081]], "positions": [[0.0, 2.328223, 7.0], [0.0, 0.0, 8.591157], [2.0163, 1.164111, 10.483081]]}, "relaxed": {"symbols": ["Br", "Bi", "Te"], "cell": [[4.280194, 0.0, 0.0], [-2.140097, 3.706757, 0.0], [0.0, 0.0, 17.579722]], "positions": [[-0.0, 2.471171, 7.0], [-0.0, 0.0, 8.828595], [2.140097, 1.235586, 10.579722]]}}, "second": {"name": "PbI2", "formula": "PbI2", "structure_type": "octahedra, like CdI₂", "edges_against_the_facing_vacuum_eV": {"r2SCAN": {"valence": -6.648, "conduction": -3.652}, "HSE06": {"valence": -6.923, "conduction": -3.611}, "HSE06_with_spin_orbit_shift": {"valence": -6.747, "conduction": -4.297}}, "edges_in_this_cell's_zone": ["0.29 Å⁻¹ from Γ", "Γ"], "gap_eV": 2.45, "least_direct_gap_eV": 2.702, "vacuum_rise_from_far_to_facing_side_eV": 0.0, "before_relaxing": {"symbols": ["I", "Pb", "I"], "cell": [[4.4902, 0.0, 0.0], [-2.2451, 3.888627, 0.0], [0.0, 0.0, 17.543427]], "positions": [[0.0, 2.592418, 7.0], [0.0, 0.0, 8.771713], [2.2451, 1.296209, 10.543427]]}, "relaxed": {"symbols": ["I", "Pb", "I"], "cell": [[4.564774, 0.0, 0.0], [-2.282387, 3.95321, 0.0], [0.0, 0.0, 17.767776]], "positions": [[-0.0, 2.635473, 7.0], [-0.0, 0.0, 8.883888], [2.282387, 1.317737, 10.767776]]}}, "alignment": "type I, with both carriers lowest in BiBrTe", "barriers_from_first_into_second_eV": {"electron": 0.28, "hole": 0.944}, "stack": {"principal_strains": [[0.0124, 0.0124], [-0.012, -0.012]], "spacing_A": 3.676, "rigid_binding_meV_per_A2": 9.82, "rise_of_second_sheet_by_the_dipole_eV": -0.047, "before_relaxing": {"symbols": ["Br", "Bi", "Te", "Br", "Bi", "Te", "Br", "Bi", "Te", "Br", "Bi", "Te", "Br", "Bi", "Te", "Br", "Bi", "Te", "Br", "Bi", "Te", "Br", "Bi", "Te", "Br", "Bi", "Te", "Br", "Bi", "Te", "Br", "Bi", "Te", "Br", "Bi", "Te", "Br", "Bi", "Te", "I", "Pb", "I", "I", "Pb", "I", "I", "Pb", "I", "I", "Pb", "I", "I", "Pb", "I", "I", "Pb", "I", "I", "Pb", "I", "I", "Pb", "I", "I", "Pb", "I", "I", "Pb", "I", "I", "Pb", "I", "I", "Pb", "I"], "cell": [[15.623808, 0.0, 0.0], [7.811903, 13.530614, 0.0], [0.0, 0.0, 24.974498]], "positions": [[13.82106, 10.755104, 7.0], [12.018313, 12.489798, 8.828595], [11.417398, 10.061226, 10.579722], [18.02747, 9.714287, 7.0], [16.224723, 11.448981, 8.828595], [15.623807, 9.020409, 10.579722], [6.610072, 8.673471, 7.0], [20.431133, 10.408165, 8.828595], [19.830217, 7.979593, 10.579722], [10.816482, 7.632654, 7.0], [9.013735, 9.367348, 8.828595], [8.412819, 6.938776, 10.579722], [15.022891, 6.591838, 7.0], [13.220145, 8.326532, 8.828595], [12.619229, 5.89796, 10.579722], [3.605494, 5.551021, 7.0], [17.426554, 7.285715, 8.828595], [16.825639, 4.857143, 10.579722], [7.811903, 4.510205, 7.0], [6.009156, 6.244899, 8.828595], [5.408241, 3.816327, 10.579722], [12.018313, 3.469388, 7.0], [10.215566, 5.204082, 8.828595], [9.614651, 2.77551, 10.579722], [16.224723, 2.428572, 7.0], [14.421976, 4.163266, 8.828595], [13.821061, 1.734694, 10.579722], [4.807325, 1.387756, 7.0], [3.004578, 3.122449, 8.828595], [2.403663, 0.693877, 10.579722], [9.013735, 0.346939, 7.0], [7.210988, 2.081633, 8.828595], [14.421976, 13.183675, 10.579722], [21.032048, 12.836737, 7.0], [11.417398, 1.040816, 8.828595], [18.628386, 12.142859, 10.579722], [9.61465, 11.79592, 7.0], [0.0, 0.0, 8.828595], [7.210988, 11.102042, 10.579722], [18.537775, 9.19041, 17.974498], [19.839759, 11.445512, 16.09061], [17.235791, 11.445512, 14.206722], [14.631824, 6.935307, 17.974498], [15.933807, 9.190409, 16.09061], [13.329839, 9.190409, 14.206722], [14.631824, 2.425103, 17.974498], [15.933807, 4.680205, 16.09061], [13.329839, 4.680204, 14.206722], [10.725871, 9.19041, 17.974498], [12.027855, 11.445512, 16.09061], [9.423887, 11.445512, 14.206722], [10.725872, 4.680205, 17.974498], [12.027855, 6.935307, 16.09061], [9.423887, 6.935307, 14.206722], [10.725872, 0.17, 17.974498], [12.027856, 2.425102, 16.09061], [9.423888, 2.425102, 14.206722], [6.81992, 6.935307, 17.974498], [8.121903, 9.190409, 16.09061], [5.517935, 9.190409, 14.206722], [6.81992, 2.425103, 17.974498], [8.121904, 4.680205, 16.09061], [5.517935, 4.680204, 14.206722], [14.631823, 11.445512, 17.974498], [8.121904, 0.17, 16.09061], [5.517936, 0.17, 14.206722], [2.913968, 4.680205, 17.974498], [4.215952, 6.935307, 16.09061], [17.235791, 6.935307, 14.206722], [2.913968, 0.17, 17.974498], [4.215952, 2.425102, 16.09061], [1.611984, 2.425102, 14.206722], [6.819919, 11.445512, 17.974498], [0.31, 0.17, 16.09061], [13.32984, 0.17, 14.206722]]}, "relaxed": {"symbols": ["Br", "Bi", "Te", "Br", "Bi", "Te", "Br", "Bi", "Te", "Br", "Bi", "Te", "Br", "Bi", "Te", "Br", "Bi", "Te", "Br", "Bi", "Te", "Br", "Bi", "Te", "Br", "Bi", "Te", "Br", "Bi", "Te", "Br", "Bi", "Te", "Br", "Bi", "Te", "Br", "Bi", "Te", "I", "Pb", "I", "I", "Pb", "I", "I", "Pb", "I", "I", "Pb", "I", "I", "Pb", "I", "I", "Pb", "I", "I", "Pb", "I", "I", "Pb", "I", "I", "Pb", "I", "I", "Pb", "I", "I", "Pb", "I", "I", "Pb", "I"], "cell": [[15.623808, 0.0, 0.0], [7.811903, 13.530614, 0.0], [0.0, 0.0, 25.116678]], "positions": [[13.888229, 10.826672, 7.065457], [12.072665, 12.541439, 8.869831], [11.45884, 10.120905, 10.609786], [18.106028, 9.736984, 7.071427], [16.30234, 11.491027, 8.848784], [15.678755, 9.083024, 10.60801], [6.661279, 8.769139, 7.053276], [20.483577, 10.452086, 8.888723], [19.87602, 7.981836, 10.56953], [10.870275, 7.784072, 7.042441], [9.050339, 9.447653, 8.873511], [8.420958, 6.962164, 10.500287], [15.047886, 6.664163, 7.067821], [13.268159, 8.409381, 8.867636], [12.613741, 5.974622, 10.550271], [3.576961, 5.570893, 7.038308], [17.455642, 7.326387, 8.86843], [16.868516, 4.895404, 10.600163], [7.847875, 4.580168, 6.966298], [6.03, 6.292378, 8.769535], [5.487672, 3.841305, 10.481863], [12.099197, 3.523649, 7.025943], [10.259914, 5.288302, 8.752069], [9.65042, 2.866642, 10.463111], [16.227931, 2.445761, 7.090947], [14.460421, 4.231314, 8.864925], [13.851177, 1.831343, 10.610634], [4.800896, 1.412219, 7.030357], [3.027468, 3.152763, 8.849775], [2.486692, 0.736414, 10.623672], [9.125907, 0.352147, 7.016773], [7.268958, 2.12345, 8.734744], [14.520354, 13.266909, 10.530787], [21.132772, 12.862094, 7.092878], [11.492827, 1.096651, 8.828111], [18.690611, 12.22527, 10.58721], [9.644742, 11.886371, 7.100109], [0.046329, 0.052144, 8.934845], [7.238876, 11.139984, 10.645294], [18.470199, 9.169399, 18.08268], [19.762001, 11.384184, 16.117511], [17.109367, 11.393862, 14.242239], [14.617728, 6.86034, 18.097473], [15.871529, 9.12472, 16.160485], [13.289008, 9.078606, 14.22019], [14.630106, 2.336539, 18.013937], [15.906514, 4.639065, 16.137995], [13.293194, 4.5708, 14.251903], [10.684792, 9.123149, 18.047979], [11.971019, 11.36232, 16.109091], [9.402144, 11.370696, 14.156018], [10.73281, 4.587505, 18.112856], [12.016953, 6.845954, 16.185947], [9.424367, 6.815385, 14.303605], [10.666242, 0.082352, 18.073521], [11.984396, 2.334264, 16.1687], [9.325424, 2.352775, 14.339874], [6.782099, 6.947648, 18.093622], [8.094505, 9.140898, 16.118899], [5.491106, 9.144135, 14.222838], [6.723285, 2.354557, 18.119748], [8.08239, 4.624741, 16.268618], [5.5085, 4.673761, 14.325791], [14.526358, 11.348311, 18.08479], [8.028168, 0.093367, 16.213114], [5.433363, 0.14822, 14.263121], [2.865379, 4.658473, 18.080695], [4.172438, 6.921519, 16.183887], [17.216464, 6.914117, 14.228354], [2.821773, 0.086374, 17.999773], [4.145717, 2.390524, 16.171241], [1.575504, 2.425766, 14.192406], [6.773541, 11.417313, 17.984211], [0.259073, 0.11167, 16.036516], [13.225464, 0.082442, 14.184215]]}}, "notes_on_the_results": {"warnings": ["One barrier is too near zero for this method to settle the type of alignment."]}, "run_times": ["HSE06 bands of a free sheet in our DFT code, on 12×12 k-points, 2 runs (3 atoms): 24 to 80 s each on 16 vCPUs (Intel Xeon).", "HSE06 bands of a free sheet with spin–orbit coupling in our DFT code, on 12×12 k-points, 2 runs (3 atoms): 322 to 552 s each on 16 vCPUs (AMD EPYC, Intel Xeon).", "r²SCAN bands of a free sheet with spin–orbit coupling in our DFT code, on 24×24 k-points, 2 runs (3 atoms): 36 to 55 s each on 16 vCPUs (Intel Xeon).", "relaxation in r²SCAN+rVV10, in our DFT code (75 atoms): 82 s on 16 vCPUs (AMD EPYC).", "single point in r²SCAN+rVV10, in our DFT code, 3 runs (36 to 75 atoms): 24 to 82 s each on 16 vCPUs (AMD EPYC, Intel Xeon)."]}